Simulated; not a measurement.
{"formula": "MoPt3Si4", "space_group": "Pnma", "property": "electric field gradients and quadrupole couplings", "method": {"name": "r²SCAN", "program": "dft", "known_error": "These runs use's own PAW data, which differ from the ground state's."}, "notes": ["The gradients are for atoms at rest. Vzz is the tensor's principal value of largest size. A coupling is the size of eQVzz/h, for the isotope's tabulated quadrupole moment Q (Stone, IAEA, INDC(NDS)-0833, 2021). A site's number counts its element's sites in the structure's order.", "Spin–orbit coupling is left out, which can move the gradients at and beside Pt. In our tests it moved some heavy elements' by next to nothing, and Bi's in Bi₂Se₃ by over half."], "caution": "Some of these results are doubtful; see the notes after them.", "structure": {"cell": {"a": 5.531, "b": 3.499, "c": 24.442}, "sites": [["Mo", "4c", 0.0042, 0.25, 0.2102], ["Pt", "4c", 0.496, 0.25, 0.5484], ["Pt", "4c", 0.5025, 0.25, 0.1694], ["Pt", "4c", 0.496, 0.25, 0.9258], ["Si", "4c", 0.1597, 0.25, 0.1097], ["Si", "4c", 0.1802, 0.25, 0.8542], ["Si", "4c", 0.1793, 0.25, 0.4806], ["Si", "4c", 0.168, 0.25, 0.7256]], "relaxed_in": "r²SCAN", "starting_structure": "a measured one from the Crystallography Open Database"}, "values": {"sites": {"Mo": {"Vzz_1e21_V_per_m2": -3.53, "asymmetry": 0.82, "isotope": "95Mo", "quadrupole_coupling_size_MHz": 1.88, "highest_NQR_line_MHz": 0.512}, "Pt1": {"Vzz_1e21_V_per_m2": 7.78, "asymmetry": 0.44, "Vzz_axis": "along b"}, "Pt2": {"Vzz_1e21_V_per_m2": 12.2, "asymmetry": 0.71, "Vzz_axis": "along b"}, "Pt3": {"Vzz_1e21_V_per_m2": -8.3, "asymmetry": 0.87, "Vzz_axis": "towards a neighbouring Si"}, "Si1": {"Vzz_1e21_V_per_m2": -3.18, "asymmetry": 0.6}, "Si2": {"Vzz_1e21_V_per_m2": 3.84, "asymmetry": 0.63}, "Si3": {"Vzz_1e21_V_per_m2": -3.31, "asymmetry": 0.57}, "Si4": {"Vzz_1e21_V_per_m2": -3.89, "asymmetry": 0.67}}}, "ground_state": {"method": "r²SCAN", "program": "dft", "energy_above_hull_meV_per_atom": 0, "magnetic_order": "none"}, "notes_on_the_results": {"notes": ["By Löwdin's projections in the DFT code, Pt1's d orbitals hold 8.94 electrons, and dxy + dx²−y² − (dxz + dyz)/2 − dz² is −0.06, with z along the axis of Vzz; Pt2's d orbitals hold 8.94 electrons, and dxy + dx²−y² − (dxz + dyz)/2 − dz² is −0.03, with z along the axis of Vzz; Pt3's d orbitals hold 8.95 electrons, and dxy + dx²−y² − (dxz + dyz)/2 − dz² is +0.05, with z along the axis of Vzz. These counts move charge from anions to cations, so they compare only between sites with like neighbours, and to about 0.03 electron. A positive imbalance makes Vzz more positive, but uneven p orbitals, which aren't counted, often outweigh it.", "The gradient at Pt1, Pt2 and Pt3 is what is left of large parts that cancel.", "At Mo, Si1, Si2, Si3 and Si4, a coarser mesh of k-points may change the gradient by up to a quarter, or by 0.04 × 10²¹ V/m² where it is small.", "We haven't compared a gradient at Pt1, Pt2 and Pt3 with measurement, so the known error doesn't cover it.", "Where the asymmetry is near 1, Vzz's sign and axis say little."]}, "run_times": {"this_property": ["r²SCAN single point with electric field gradients (32 atoms, 240 k-points): 4.0 min on 4 vCPUs (Intel Xeon).", "r²SCAN single point with electric field gradients on a coarser k-mesh as a check (32 atoms, 120 k-points): 1.7 min on 4 vCPUs (Intel Xeon).", "r²SCAN single point (32 atoms, 224 k-points): 47 s on 16 vCPUs (AMD EPYC).", "Together these used 36 vCPU-minutes."]}}